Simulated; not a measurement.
{"formula": "GaTa2F11", "space_group": "Ibam", "property": "band gap under pressure", "method": {"name": "r²SCAN, from cells of slightly less and more volume with the shape and atoms relaxed, at 0 K", "program": "dft", "known_error": "In our tests of r²SCAN on nine mostly stiff crystals without moments, the gap's dE/d ln V was on average 1.0 eV from the measured one and its dE/dP 7 meV per GPa, though a soft crystal's error per GPa can be many times that."}, "notes": ["The slopes leave out spin–orbit coupling, which can change them.", "The remaining notes are on the crystal's structure and ground state.", "The gap of a halide in r²SCAN is typically 25 to 35% too narrow, by our tests.", "With spin–orbit coupling a gap in r²SCAN is usually too narrow, so it needn't be nearer the real one than the gap without."], "caution": "Some of these results are doubtful; see the notes after them.", "values": {"gap_slope_with_pressure_meV_per_GPa": -635, "gap_slope_with_log_volume_eV": 11.3, "least_direct_gap_slope_with_log_volume_eV": 11.2, "hydrostatic_bulk_modulus_GPa": 17.8}, "structure": {"cell": {"a": 7.853, "b": 10.097, "c": 11.927}, "sites": [["Ga", "4a", 0, 0, 0.25], ["Ta", "8j", 0.1143, 0.3144, 0], ["F", "4d", 0.5, 0, 0], ["F", "8j", 0.1342, 0.7103, 0], ["F", "16k", 0.0993, 0.181, 0.1115], ["F", "16k", 0.2376, 0.4038, 0.1129]], "relaxed_in": "r²SCAN", "starting_structure": "a calculated one from the Alexandria database"}, "ground_state": {"method": "r²SCAN", "program": "dft", "energy_above_hull_meV_per_atom": 58, "band_gap_eV": 3.76, "band_gap_with_spin_orbit_eV": 3.64, "magnetic_order": "none"}, "notes_on_the_results": {"notes": ["With 2% less and more volume (steps of 0.02 in ln V), and the shape and atoms relaxed, the pressure changes by +0.37 and −0.35 GPa, which is a bulk modulus of 17.8 GPa. Each 1% of volume changes a by 0.12%, b by −0.01% and c by 0.89%.", "The r²SCAN gap changes by −225 meV when squeezed and by +228 meV when stretched, so dE/d ln V is 11.33 eV and dE/dP is −634.9 meV per GPa.", "The least direct gap changes by −222 meV when squeezed and by +225 meV when stretched, so its dE/d ln V is 11.19 eV and its dE/dP is −626.8 meV per GPa.", "Its elastic constants didn't settle whether the structure is mechanically stable, and these results are for it with its symmetry kept."]}, "run_times": {"this_property": ["r²SCAN relaxation in a fixed cell, 8 runs (28 atoms, 96 k-points): from 22 s (2 steps) to 92 s (6 steps) on 16 vCPUs (Intel Xeon), summing to 5.5 min.", "r²SCAN single point with band energies, 3 runs (28 atoms, 3×3×3 k-mesh, bands at 40 k-points): 11 to 15 s each on 16 vCPUs (Intel Xeon), summing to 39 s.", "Together these used 98 vCPU-minutes."]}}